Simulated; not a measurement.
{"formula": "CaPtGe2Si", "space_group": "I4mm", "property": "band gap", "method": {"name": "HSE06, without phonons or spin–orbit coupling", "program": "dft", "known_error": "In our tests HSE06 closed several narrow gaps, of up to 0.3 eV, and an optical one of 0.75 eV. A zero can also be false where the real crystal has a lower symmetry."}, "structure": {"cell": {"a": 4.371, "c": 9.938}, "sites": [["Ca", "2a", 0, 0, 0], ["Pt", "2a", 0, 0, 0.366], ["Ge", "4b", 0, 0.5, 0.2421], ["Si", "2a", 0, 0, 0.5997]], "relaxed_in": "r²SCAN", "starting_structure": "a calculated one from the Open Quantum Materials Database"}, "values": {"band_gap_eV": 0.0, "band_gap_with_spin_orbit_eV": null}, "ground_state": {"method": "r²SCAN", "program": "dft", "energy_above_hull_meV_per_atom": 77, "band_gap_eV": 0.0, "band_gap_with_spin_orbit_eV": 0.0, "magnetic_order": "none"}, "notes_on_the_results": {"notes": ["HSE06 with spin–orbit coupling wasn't run, since so plain a metal would have no gap with it either."]}, "run_times": {"this_property": ["HSE06 single point with band energies (5 atoms, 147 k-points, bands at 6 k-points): 14 s on 16 vCPUs (AMD EPYC)."]}}